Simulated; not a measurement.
{"formula": "Sr2ZnAl3", "space_group": "Pmm2", "property": "optical response and colour of a metal", "method": {"name": "r²SCAN", "program": "dft", "known_error": "In our tests on 21 metals, its reflectance near 633 nm missed the measured one by 4 percentage points in the median, but by 19 to 28 in copper, TiN and AuAl₂, and in an earlier test by 38 in VN."}, "notes": ["The spectrum is that of independent particles, without local fields or spin–orbit coupling. The free electrons' damping isn't calculated, but taken as 0.1 eV. The transitions between bands are smeared by 0.1 eV, and their lifetimes, which would smooth peaks and dips, are left out.", "A reflectance is a flat surface's at normal incidence, and the colour is that of its mirror reflection in daylight. They and ε are means over polarisations. The film is free-standing and has that mean ε, and the sunlight is AM1.5G. The sphere is far smaller than the wavelength, and a value for a range is a mean over photon energy. The dip is the lowest clear local minimum from 390 to 750 nm, and its place is only rough.", "The lowest plasmon is taken as the first energy at which ε₁ rises through zero with an ε₂ under 2, or under 5 if that zero is sharp. The strongest peak of energy loss can lie far higher. Over 8 eV ε₁ often grazes zero, so the plasmon can be many eV wide, and another zero could have counted. Its energy hasn't been tested against measurement."], "caution": "The crystal's structure or ground state is in some doubt; see the notes after the results.", "structure": {"cell": {"a": 4.266, "b": 4.618, "c": 8.023}, "sites": [["Sr", "1a", 0, 0, 0], ["Sr", "1b", 0, 0.5, 0.4915], ["Zn", "1c", 0.5, 0, 0.3275], ["Al", "1c", 0.5, 0, 0.6577], ["Al", "1d", 0.5, 0.5, 0.1661], ["Al", "1d", 0.5, 0.5, 0.8296]], "relaxed_in": "r²SCAN", "starting_structure": "a calculated one from the Alexandria database"}, "values": {"unscreened_plasma_energy_of_free_electrons_eV": 4.47, "least_unscreened_plasma_energy_over_polarisations_eV": 3.09, "polarisation_of_plasmon_and_onset": "along a", "lowest_plasmon_eV": 11.59, "interband_onset_eV": null, "reflectance_percent": {"450 nm": 40, "550 nm": 43, "633 nm": 61, "650 nm": 63}, "permittivity_at_633_nm": {"ε1": -6.6, "ε2": 12}, "dip_in_reflectance": {"wavelength_nm": 500, "reflectance_percent": 37}, "interband_ε2": {"0.5 eV": 37, "0.75 eV": 15, "1 eV": 14, "1.25 eV": 15, "1.5 eV": 20, "2 eV": 11, "3 eV": 13, "5 eV": 4.1}, "plasmonic_quality_−ε1/ε2_at_633_nm": 0.54, "colour_CIELAB": {"L*": 74, "a*": 13, "b*": 7, "C*": 15}, "sunlight_absorbed_by_an_opaque_piece_percent": 41, "daylight_through_a_10_nm_film_percent": 43, "width_of_hyperbolic_range_eV": 0.0, "absorption_of_a_small_sphere_in_water_um2_per_um3": {"400 to 700 nm": 26, "700 to 1350 nm": 5.5}, "mean_interband_ε2_from_800_to_2500_nm": 18}, "ground_state": {"method": "r²SCAN", "program": "dft", "energy_above_hull_meV_per_atom": 54, "magnetic_order": "none"}, "notes_on_the_results": {"notes": ["The free electrons' plasma energy is 4.47 eV (6.3 along a, 3.2 along b and 3.1 along c). The plasmon is given for light polarised along a, where the crystal conducts best. That polarisation's ε₁ first rises through zero at 2.26 eV, but with an ε₂ of 4.2 that is too damped to count as a plasmon. With such a loss a zero counts only if its width is under a fifth of its energy, and this one's width is 1.04 eV. The lowest zero that is sharp, or has little loss, is the plasmon at 11.59 eV.", "Up to 8 eV, the mean ε₂ of the transitions between bands has local peaks of 23 at 1.6 eV and 13 at 3.0 eV. For light polarised along a, the ε₂ of the transitions between bands is already over 1 at 0.3 eV, the lowest energy that is looked at, so no onset is given. A clear window, in which it stays under 1 just above the plasmon, is looked for only where the plasmon lies under 5 eV.", "At 633 nm, depending on the polarisation, it reflects 57% along a, 63% along b and 62% along c, a contrast of 6 points.", "Between 0.5 and 5 eV, a small sphere of it in water absorbs with its most prominent peak at 1.97 eV, where its cross-section for each volume is 30 μm² per μm³ and ε is −3.3 + 3.1i for the polarisation that absorbs most. By 5 eV that cross-section has risen further, to 126. The sphere's plasmon needs ε₁ near −3.5 and a small ε₂.", "From 4.04 eV to 5.15 eV, ε₁ is negative for one polarisation and positive for another, and that is the widest of several such stretches. But to count as hyperbolic it has to be larger in size than ε₂ in both, and no such range is 0.05 eV wide. Within that stretch it comes nearest at 4.76 eV, where ε is 0.80 + 5.1i along a, −4.4 + 3.8i along b and −4.4 + 3.9i along c.", "The remaining notes are on the crystal's structure and ground state.", "Another structure of this formula, one from Alexandria in space group Cm, lies 40 meV per atom below the crystal."]}, "run_times": {"this_property": ["r²SCAN single point with independent-particle optics (6 atoms, 392 k-points, 196-point k-mesh for the optics, 77 bands, k·p interpolation between the k-points): 90 s on 4 vCPUs (Intel Xeon)."]}}